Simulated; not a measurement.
{"formula": "PuBrCl2", "space_group": "Cc", "property": "magnetic ground state among collinear orders", "method": {"name": "r²SCAN+U (U = 1 eV on Pu)", "program": "dft", "known_error": "Our tests don't give its error for the magnetic order of a compound of Np or Pu, and it can choose the wrong order, or give one to a crystal that really has none."}, "notes": ["The moments are spins alone, and a site's is that within a sphere whose radius is about 0.4 of its atom's shortest bond.", "The values with spin–orbit coupling rest on a further run, with no atom moved and the spins started along c. All the others leave it out. A small change in an actinide's spin doesn't show that the coupling matters little.", "The moments on plutonium are the spins alone, without the orbital moment, which opposes the spin and is usually as large or larger. The real moments on plutonium, and their order, may be quite different, or they may vanish. With five 5f electrons plutonium's real moment is about 1 μB at most, and with six it is zero, so a larger spin here doesn't mean a larger real moment.", "With spin–orbit coupling a gap in r²SCAN+U is usually too narrow, so it needn't be nearer the real one than the gap without."], "caution": "Some of these results are doubtful; see the notes after them.", "values": {"magnetic_order": "ferromagnetic", "kind_of_order_is_decided_in_this_method": true, "net_moment_μB_per_formula_unit": 5.0, "magnetisation_T": 0.42, "site_moments_μB": {"Pu": 4.73, "Br": -0.04}, "with_spin_orbit": {"sizes_of_spin_moments_μB": {"Pu": 4.56}, "net_spin_moment_μB_per_formula_unit": 4.85}, "without_it_on_the_same_k_points": {"sizes_of_spin_moments_μB": {"Pu": 4.73}, "net_spin_moment_μB_per_formula_unit": 5.0}, "list_of_orders": [{"order": "parallel spins", "energy_meV_per_magnetic_atom": 0}, {"order": "spins opposed in none of the Pu–Pu pairs at 4.26 Å, half at 5.46 Å and 2/3 at 6.89 Å", "energy_meV_per_magnetic_atom": 1.7}, {"order": "spins opposed in half of the Pu–Pu pairs at 4.26 Å, half at 5.46 Å and 2/3 at 6.89 Å", "energy_meV_per_magnetic_atom": 3.2}, {"order": "spins opposed in none of the Pu–Pu pairs at 4.26 Å, all at 5.46 Å and 2/3 at 6.89 Å", "energy_meV_per_magnetic_atom": 3.3}]}, "structure": {"cell": {"a": 6.891, "b": 11.918, "c": 7.293, "beta": 111.99}, "sites": [["Pu", "4a", 0, 0.0927, 0], ["Br", "4a", 0.2519, 0.0797, 0.76], ["Cl", "4a", 0.2537, 0.2505, 0.2488], ["Cl", "4a", 0.2789, 0.4281, 0.739]], "relaxed_in": "r²SCAN+U (U = 1 eV on Pu)", "starting_structure": "a calculated one from the Alexandria database"}, "ground_state": {"method": "r²SCAN+U", "program": "dft", "energy_above_hull_meV_per_atom": 52}, "notes_on_the_results": {"notes": ["By their coarse meshes of k-points, the list's energies can be several meV off.", "The pairs that Cl bridges at over 140° are Pu–Cl–Pu at 5.46 Å (179°).", "This is the lowest state found from 13 collinear starts. The list's distances and energies, per Pu, are from rougher runs with fewer k-points, on the structure relaxed from parallel spins. With the full k-points, and relaxed only where that promised a gain, the best other state of short period (spins opposed in half of the pairs at 4.26 Å, half at 5.46 Å and 2/3 at 6.89 Å) lies 3.0 meV per Pu higher. An order that turns over less often, as with two layers up and two down, or unevenly, as with one spin in four, lies closer to parallel spins, at +1.7 meV per Pu with the full k-points, but isn't counted as the best other state. The list leaves out further states, from +3.3 up.", "The electrons with a U may settle in several states, and this is the lowest that a search found in this cell."]}}